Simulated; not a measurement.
{"formula": "MnPt7Sb2", "space_group": "I4/mmm", "property": "orbital make-up of the electronic states", "method": {"name": "r²SCAN, with Löwdin's projections of the states", "program": "our DFT code", "known_error": "In our tests on 61 crystals, our DFT code and VASP agreed within 0.05 eV on a centre and 1 point on a share nine times in ten, but another choice of orbitals often changes a share by 10 to 60% of itself, and typically moves a centre by 0.1 eV, or by 0.3 for an early metal's d and 0.7 for a metal's p."}, "notes": ["Our DFT code projects the states on free atoms' orbitals, made orthogonal by Löwdin's method, and our own script averages over energy, so counts and shares are approximate.", "A shell's centre is the mean energy of the middle 80% of its filled states, over all its element's atoms, and its marks are the means around their 10% and 90% points. Its count includes its share of the bonds, so a formally empty shell has one too.", "Energies are from the Fermi level, and states are counted down to −12 eV, or −17 for Sb 5s and Sb 5p. A shell may have gaps between its marks, so its centre is a mean and needn't be a level. Weight in a distant band can pull a mark far out, and the centre too.", "Densities of states are of both spins, and are converged to about 5%, except beside narrow peaks and in dips. Those at the Fermi level are averaged over about 0.1 eV, so beside a steep edge they take in its tail.", "The rest of the states lies in shells that aren't named, such as most elements' outer s, or in no orbital, as between the atoms. Most metals' empty p shells aren't projected on, so their neighbours' counts and shares take in part of that weight.", "These states are calculated without spin–orbit coupling, which would split Pt 5d and Sb 5p.", "The remaining notes are on the crystal's structure and ground state.", "r²SCAN can give a metal moments that are too large, or that the real one lacks, and can choose the wrong order."], "caution": "The crystal's structure or ground state is in some doubt; see the notes after the results.", "structure": {"cell": {"a": 3.94, "c": 22.672}, "sites": [["Mn", "2a", 0, 0, 0], ["Pt", "2b", 0, 0, 0.5], ["Pt", "4d", 0, 0.5, 0.25], ["Pt", "8g", 0, 0.5, 0.0867], ["Sb", "4e", 0, 0, 0.3328]], "relaxed_in": "r²SCAN", "starting_structure": "a calculated one from the Alexandria database"}, "values": {"filled_shells": {"Mn 3d": {"electrons_per_atom": 5.5, "centre_eV": -2.91, "lower_mark_eV": -5.1, "upper_mark_eV": -1.0}, "Pt 5d": {"electrons_per_atom": 9.1, "centre_eV": -3.39, "lower_mark_eV": -5.8, "upper_mark_eV": -1.2}, "Sb 5s": {"electrons_per_atom": 1.6, "centre_eV": -10.51, "lower_mark_eV": -11.9, "upper_mark_eV": -3.1}, "Sb 5p": {"electrons_per_atom": 3.2, "centre_eV": -4.87, "lower_mark_eV": -7.2, "upper_mark_eV": -1.1}}, "states_at_the_fermi_level_per_eV_per_atom": 0.44, "mean_states_per_eV_per_atom_in_ranges_from_the_fermi_level": {"−1.5 to 0 eV": 0.78, "−0.3 to 0 eV": 0.47, "0 to 0.3 eV": 0.38, "0 to 1.5 eV": 0.37}, "shares_at_the_fermi_level_percent": {"Pt 5d": 57, "Sb 5p": 17, "Mn 3d": 6, "Sb 5s": 3, "the rest": 17}, "states_at_the_fermi_level_per_eV_per_atom_of_its_element": {"Mn 3d": 0.26, "Pt 5d": 0.36, "Sb 5s": 0.062, "Sb 5p": 0.36}}, "ground_state": {"method": "r²SCAN", "program": "our DFT code", "energy_above_hull_meV_per_atom": 12, "magnetic_order": "antiferromagnetic", "kind_of_order_is_decided_in_this_method": false}, "notes_on_the_results": {"notes": ["Within 1.5 eV of the Fermi level the density of states, per eV and atom and averaged over about 0.1 eV, is highest (1.19) at the lower end of that range. Within 1.5 eV of the Fermi level it is lowest (0.22) at +0.50 eV.", "The remaining notes are on the crystal's structure and ground state.", "The magnetic order is undecided, since the lowest states are too close to rank with confidence."]}, "run_times": {"this_property": ["Our DFT code, r²SCAN single point with density of states (20 atoms, 243 k-points, 867-point k-mesh for the density of states, spin-polarised): 82 s on 16 vCPUs (AMD EPYC)."]}}